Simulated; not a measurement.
{"formula": "Cs3As", "space_group": "P6_3cm", "property": "relaxed structure and ground state", "method": {"name": "LDA", "program": "dft", "in_general": "The crystal is relaxed with density functional theory in a plane-wave PAW code, using LDA, the local density approximation, with spin. DFT starts from a learned potential's guess (PET-MAD or PET-OMat) where that lies near the starting structure, and from the starting structure too where the guess goes far. A few collinear magnetic orders are tried wherever a moment survives, and the relaxation keeps the starting symmetry unless such an order lowers it. All this is at 0 K, for perfectly ordered crystals, without zero-point energy, spin–orbit coupling, a Hubbard U or long-range dispersion forces.", "caveats": ["Its PAW files were made for PBE, and in tests two programs' LDA formation energies typically differed by 0.01 eV per atom, and by 0.02 in oxides."]}, "values": {"volume_Å3_per_atom": 41.73, "density_g_per_cm3": 4.71, "formation_energy_eV_per_atom": -0.38, "band_gap_eV": 0.07, "least_direct_gap_eV": 0.07, "magnetic_order": "none"}, "structure": {"cell": {"a": 10.33, "c": 10.837}, "sites": [["Cs", "2a", 0, 0, 0], ["Cs", "4b", "1/3", "2/3", 0.1511], ["Cs", "6c", 0.2911, 0, 0.2551], ["Cs", "6c", 0.3694, 0, 0.9256], ["As", "6c", 0.3268, 0, 0.589]], "relaxed_in": "LDA", "starting_structure": "a measured one from the Crystallography Open Database", "before_relaxation": {"space_group": "P6_3cm", "cell": {"a": 10.783, "c": 11.147}, "sites": [["Cs", "2a", 0, 0, 0], ["Cs", "4b", "1/3", "2/3", 0.1258], ["Cs", "6c", 0.2957, 0, 0.2427], ["Cs", "6c", 0.3669, 0, 0.9112], ["As", "6c", 0.3284, 0, 0.5773]]}}, "measured": ["Measured at an unlisted temperature: a = 10.783 Å and c = 11.147 Å (Hirt and Deiseroth, Zeitschrift für Kristallographie - New Crystal Structures 218, 6, 2003; COD 8100296). The relaxed volume is 10.8% smaller. In the measured cell, the relaxed fractional coordinates put every atom within 0.16 Å of its measured place."], "notes_on_the_results": {"notes": ["Relaxed Cs₃As: space group P6_3cm, 24 atoms in the primitive cell, 41.73 Å³ per atom, 4.71 g/cm³", "Neighbours: Cs1 has 3 As at 3.51 Å [CsAs₃, with angles of 113°]. Cs2 has 3 As at 3.54 Å [CsAs₃, with angles of 116°]. Cs3 has 4 As (1 at 3.64, 2 at 3.68 and 1 at 4.34 Å) and 8 Cs at 3.66 to 4.08 Å [CsAs₄ tetrahedron, uneven bonds, angles 97 to 122°]. Cs4 has 4 As (1 at 3.60, 1 at 3.67 and 2 at 4.03 Å) and 5 Cs at 3.66 to 3.96 Å [CsAs₄ tetrahedron, uneven bonds, angles 93 to 126°]. As has 11 Cs at 3.51 to 4.34 Å.", "Formation energy: −0.380 eV per atom, from bcc Cs (space group Im-3m) and grey As (space group R-3m).", "Magnetism: no moments survive from a start with parallel spins.", "Band gap (LDA): 0.07 eV, direct, at Γ. The valence bands are as high at a point near k = (0, 0, 0.28), to within 0.01 eV. Here k is in the reciprocal axes of the conventional cell."]}, "run_times": {"this_calculation": ["LDA single point, 2 runs (24 atoms): 27 s (4×4×4 k-mesh, light settings) and 51 s (18 k-points, spin-polarised) on 4 vCPUs (AMD EPYC).", "LDA single point (24 atoms, 4×4×4 k-mesh, spin-polarised, light settings): 13 s on 16 vCPUs (AMD EPYC).", "LDA relaxation, 2 runs (24 atoms): 17 s (5×5×5 k-mesh, 2 steps) and 72 s (4×4×4 k-mesh, 7 steps) on 16 vCPUs.", "LDA single point with band energies, 2 runs (24 atoms, 4×4×4 k-mesh): 32 s (bands at 53 k-points) and 54 s (bands at 19 k-points) on 16 vCPUs.", "Together these used 55 vCPU-minutes."]}}